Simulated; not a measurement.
{"film": "amorphous Ga–Zn oxide (Ga:Zn = 2:1)", "defect": "an oxygen vacancy", "series": "Oxygen vacancies in amorphous Ga–Zn oxide (Ga:Zn = 2:1), from site to site", "method": "Plane-wave PAW DFT in our DFT code, at the one k-point (¼, ¼, ¼) and at the film's own fixed lattice. r²SCAN found the structures, with the middle of a smooth cutoff at 330 eV in the searches and then at 540 eV. HSE06, DD-PBE0 and HISS are single points at those structures, at 510 eV. DD-PBE0 has 1/ε∞ = 0.313 of exact exchange, by the film's calculated ε∞, and HISS is a double range-separated hybrid. An even number of electrons was relaxed without spin, and then tested for a lower magnetic state in r²SCAN, but in the hybrids only at saddles with a narrow gap. \"HSE06, relaxed\" is no single point, but has each structure converged again in HSE06. At each charge DFT relaxed starting structures about the site, and for a full shell that stayed there a learned potential proposed more. The lowest form at the site was taken, which needn't be the lowest in the cell. Where hops were searched, it then settled, step by step, into any lower minimum that it reaches with its electrons kept, either over less than 0.2 eV or, if that minimum is no hop away, by a way no higher than its lowest hop. Values are for the settled form unless they say otherwise. A vacancy lies at that O site of the perfect film which is left over when all O are matched to those by the least movement, so it can move while trapped electrons stay on some of the same metals. An ionised one often settles at another site, and its main level then includes that move. Annealing, which wasn't done, would let an ionised one find lower sites and the glass close up further about it, and so raise its levels. A formation energy has the Fermi level at the conduction edge, counts O from ½O₂ and H from ½H₂ at rest, and has Kumagai and Oba's correction for a charge's images. A level (q/q′) is the Fermi level at which those charges tie. Levels are counted from the same method's conduction edge in the perfect cell, with its atoms at rest, so a negative one is in the gap and a positive one in the band. That edge is at Γ, from a 2×2×2 mesh. Electrons that spread over more than a quarter of the atoms are the band's, and give no value. Atoms' shares and charges, lengths and harmonic wavenumbers are r²SCAN's. A free energy adds the ideal gas and three modes for each atom that comes or goes, and no other change in the film's vibrations or edges. To see whether the glass itself had relaxed, each full shell's form was undone, with any missing O put back in the best of up to 25 holes. A form one hop away wasn't, and may include such a gain. It's the end of one of the lowest few hops, and others may end lower. In, Ga and Zn count as bonded to O within 2.65, 2.35 and 2.5 Å, and to H within 2.45, 2.2 and 2.25. A bond to O is broken or made if it passes that by 0.15 Å on both sides. Coordinates are in Å from the O, the vacant site, the H or the middle of two H.", "film's_making": "The film is modelled by 8 cubic, periodic and stoichiometric cells of 168 atoms, with no surface and no hydrogen of their own. A learned potential cooled each from a melt, at 10 K/ps from 1,900 to 700 K, at no pressure. r²SCAN relaxed the cells to zero pressure, though a cube keeps a shear stress of about 1 GPa, and aged them: it put a vacancy (neutral, and +2) or a proton at each O, or a hydride beside each metal atom, relaxed, undid that and relaxed again, and kept any form that was over 0.04 eV lower with no O–O or metal–metal bond. A wider search can still find lower ones. A sputtered or ALD film isn't made so, and its structure may differ.", "known_errors": "At 34 sites r²SCAN's search was repeated with twice the effort and another seed. Of their 60 forms, 49 kept their energy within 0.05 eV. Seven came out lower, by up to 0.4 eV (about 30% of r²SCAN's gap), and four higher, by up to 0.75. Forms in five compositions were relaxed again in cells eight times as large, in r²SCAN at the lower cutoff and with no new search. Some bare vacancies then gave their electrons to the band, and fell by 0.4 to 1.5 eV (30% of r²SCAN's gap or more), so the small cell can hold forms that a film wouldn't. They were all three neutral ones whose filled level lay within 0.3 eV of the conduction edge, three of 13 from there to 0.7, and seven of nine at +1 within 0.6, but none of 13 deeper forms. With electrons kept at the defect, 39 levels moved by 0.05 eV (root mean square; 4% of that gap), and 81 formation energies by 0.06, but 20 others, in which more than five atoms move over 0.5 Å, by 0.18 (15%). At the same structures, 16 r²SCAN levels differed in VASP by 0.04 eV, and 40 formation energies by 0.07 (root mean squares; 3 and 5% of the gap). From each method's conduction edge, 29 levels lay on average 0.57 eV higher in r²SCAN than in the RPA with G₀W₀'s edge, and 0.40 higher in HSE06 (19 and 14% of G₀W₀'s gap). DD-PBE0's and HISS's differed from the RPA's by 2 and 5% of it (root mean squares), though their gaps are 17% wider. Where the ionised vacancy barely stays at its site, how far it settles depends on the search. ", "lab_check": "We found no measured thermodynamic level or formation energy of this defect in an amorphous film, so those and their trends with composition are unchecked. In crystalline ZnO, each method makes the vacancy deep, with no stable +1 charge, as is observed. Its filled level's depth there was 32% (1.0 eV) less than its absorption peak's energy in HSE06, which misses our bar of 0.8 eV, and 9 to 11% less in DD-PBE0 and HISS. With no bar set, 53 neutral vacancies' filled levels in amorphous InGaZnO₄ were compared with the mean optical depths of states in two sorts of transistor, which were put down to vacancies only by comparison with DFT. On average HSE06's were 17 and 31% too shallow, DD-PBE0's 36 and 13% too deep, and HISS's within 15%. HSE06's gap of amorphous InGaZnO₄ is 21% under measured ones, and DD-PBE0's and HISS's are 8 to 9% over.", "cell": {"atoms": "Ga48 Zn24 O96", "side_Å": 12.83, "film's_density_g/cm³": 5.08}, "site": "cell 1, site 114 (Ga3), an O that was chosen at random, apart from its cell's others", "that_O_in_the_perfect_film": {"its_metals_(and_how_many_O_each_has)": "Ga at 1.84 Å (4 O), Ga at 1.86 Å (5 O), Ga at 1.87 Å (4 O)", "Bader_charge_e": -1.32, "electron's_potential_energy_over_the_mean_at_O_eV": -0.38, "atoms_within_3.5_Å_xyz": "O 0.00 0.00 0.00; Ga 1.20 -0.60 1.27; Ga -0.19 1.63 -0.88; Ga -1.32 -1.29 0.32; O -0.07 -2.01 1.56; O 1.40 1.11 -2.06; O -1.86 2.00 0.16; O -1.47 -2.15 -1.28; O -2.44 -0.39 1.53; O 1.35 0.55 2.63; O -1.13 1.38 -2.51; O 0.54 3.21 -0.22; Ga -2.26 1.49 1.89; O 1.87 -2.36 -1.40; O 2.94 -1.13 1.06; Zn 0.21 -2.38 -2.33"}, "cell's_gap_eV": {"r²SCAN": 2.09, "HSE06": 3.31, "DD-PBE0": 4.66, "HISS": 4.27, "HSE06, relaxed": 3.34}, "calculated_static_permittivity_in_the_correction": 10.4, "charges": [{"charge": "+2", "starting_structures": "24, of which 4 went to another place or bonding", "film's_change": {"furthest_move": "O by 1.55 Å", "move_over_0.5_Å": "4 O and 1 Ga", "bonds_broken": "2 Ga–O and 2 Zn–O", "bonds_made": "4 Ga–O and 1 Zn–O"}, "atoms_within_3.5_Å_xyz": "Ga -1.39 -1.61 0.45; Ga -0.17 1.92 -1.02; O 0.14 -1.93 1.38; O 1.26 0.99 -1.87; O -1.71 1.94 0.14; Ga 1.65 -1.03 1.96; O -2.38 -0.36 1.49; O -1.43 -2.08 -1.30; O 1.28 0.55 2.61; O -1.16 1.48 -2.54; Ga -2.21 1.49 1.90; O 1.86 -2.32 -1.39; Zn 0.23 -2.40 -2.36; O 0.62 3.35 -0.25", "formation_energy_eV": {"r²SCAN": 5.82, "HSE06": 6.17, "DD-PBE0": 7.35, "HISS": 7.24, "HSE06, relaxed": 6.21}, "of_which_the_images'_correction_in_r²SCAN_eV": 0.42, "a_lower_form_one_hop_away": {"hop": "the vacancy moves", "barrier_in_r²SCAN_eV": 0.58, "formation_energy_eV": {"r²SCAN": 3.17, "HSE06": 3.51, "DD-PBE0": 4.69, "HISS": 4.55, "HSE06, relaxed": 3.56}}}, {"charge": "+1", "starting_structures": "4", "trapped_electrons": {"of_the_highest_filled_level": "Ga with 4 O has 24% (and gains 0.37 e), Ga with 4 O has 21% (and gains 0.25 e)", "closest_of_those_metals": "Ga–Ga at 3.29 Å, against 3.36 in the perfect film"}, "film's_change": {"furthest_move": "O by 1.55 Å", "move_over_0.5_Å": "4 O and 1 Ga", "bonds_broken": "2 Ga–O and 2 Zn–O", "bonds_made": "4 Ga–O and 1 Zn–O"}, "trapped_electrons'_Kohn–Sham_level_eV": {"r²SCAN": -0.93, "HSE06": -1.48, "DD-PBE0": -2.62, "HISS": -1.99, "HSE06, relaxed": -1.57}, "formation_energy_eV": {"r²SCAN": 5.68, "HSE06": 5.82, "DD-PBE0": 6.46, "HISS": 6.57, "HSE06, relaxed": 5.84}, "of_which_the_images'_correction_in_r²SCAN_eV": 0.07}, {"charge": "0", "starting_structures": "25", "trapped_electrons": {"of_the_highest_filled_level": "Ga with 3 O has 19% (and gains 0.72 e), Ga with 4 O has 14% (and gains 0.50 e)", "closest_of_those_metals": "Ga–Ga at 2.61 Å, against 3.39 in the perfect film"}, "film's_change": {"furthest_move": "Ga by 0.46 Å", "bonds_made": "1 Ga–O"}, "atoms_within_3.5_Å_xyz": "Ga 1.01 -0.28 1.00; Ga -0.09 1.42 -0.65; Ga -1.54 -1.60 0.44; O -0.04 -1.90 1.46; O 1.49 0.95 -1.96; O -1.83 1.93 0.23; O -1.45 -2.14 -1.30; O -1.06 1.31 -2.37; O -2.46 -0.39 1.57; O 1.32 0.56 2.61; O 2.80 -1.01 0.98; O 0.55 3.15 -0.22; O 1.87 -2.33 -1.45; Ga -2.28 1.48 1.96; Zn 0.22 -2.39 -2.38", "trapped_electrons'_Kohn–Sham_level_eV": {"r²SCAN": -1.67, "HSE06": -2.47, "DD-PBE0": -3.66, "HISS": -3.12, "HSE06, relaxed": -2.45}, "formation_energy_eV": {"r²SCAN": 4.49, "HSE06": 4.35, "DD-PBE0": 4.5, "HISS": 4.8, "HSE06, relaxed": 4.34}, "a_lower_form_one_hop_away": {"hop": "the vacancy moves", "barrier_in_r²SCAN_eV": 1.75, "formation_energy_eV": {"r²SCAN": 3.01, "HSE06": 2.85, "DD-PBE0": 2.95, "HISS": 3.18, "HSE06, relaxed": 2.84}}}], "level_(+2/0)_from_the_conduction_edge_eV": {"r²SCAN": -0.66, "HSE06": -0.91, "DD-PBE0": -1.42, "HISS": -1.22, "HSE06, relaxed": -0.94}, "that_level_with_the_lower_forms_one_hop_away_eV": {"r²SCAN": -0.08, "HSE06": -0.33, "DD-PBE0": -0.87, "HISS": -0.69, "HSE06, relaxed": -0.36}, "stable_charge_at_the_conduction_edge,_before_any_hop": {"r²SCAN": "0", "HSE06": "0", "DD-PBE0": "0", "HISS": "0", "HSE06, relaxed": "0"}, "those_methods_agree_on_it": true, "levels_with_every_charge_at_the_chosen_site_eV": {"(+2/+1)": {"r²SCAN": -0.14, "HSE06": -0.36, "DD-PBE0": -0.89, "HISS": -0.67, "HSE06, relaxed": -0.38}, "(+1/0)": {"r²SCAN": -1.19, "HSE06": -1.47, "DD-PBE0": -1.96, "HISS": -1.77, "HSE06, relaxed": -1.49}}, "correlation_energy_U_there,_the_second_electron's_level_less_the_first's_eV": {"r²SCAN": -1.05, "HSE06": -1.11, "DD-PBE0": -1.07, "HISS": -1.09, "HSE06, relaxed": -1.12}, "notes": ["At charge +2, the film doesn't go back once the defect is undone, but in r²SCAN stays 0.05 eV over where it began."], "note_on_the_runs": "A run of rough relaxations has up to four, with the time of all and the steps of the longest.", "run_times": ["rough r²SCAN relaxations of a search, in our DFT code, 26 runs (167 to 168 atoms): 89 to 938 s each on 4 vCPUs (AMD EPYC, Intel Xeon).", "relaxations with a learned potential, and not DFT, 2 runs (167 atoms): 5 to 6 s each on one shared H100.", "r²SCAN relaxation and single point, in our DFT code, 4 runs (167 to 168 atoms): 183 to 442 s each on 8 vCPUs (AMD EPYC, Intel Xeon).", "single points in HSE06, DD-PBE0, HISS, with the search for lower states, in our DFT code, 3 runs (167 atoms): 43 to 96 s each on one H100.", "HSE06 relaxation and single point, in our DFT code, 3 runs (167 atoms): 20 to 42 s each on one H100.", "the molecule O₂ in each method, in our DFT code (2 atoms): 43 s on one H200.", "r²SCAN force constants by finite differences, in our DFT code (168 atoms): 260 s on 8 vCPUs (AMD EPYC).", "rough r²SCAN relaxations of a search, in our DFT code (168 atoms): 7 s on one H200.", "r²SCAN relaxation and single point, in our DFT code (168 atoms): 11 s on one H200.", "single points in HSE06, DD-PBE0, HISS, with the search for lower states, in our DFT code (168 atoms): 36 s on one H200.", "HSE06 relaxation and single point, in our DFT code (168 atoms): 18 s on one H200.", "single points in r²SCAN, HSE06, DD-PBE0, HISS, with the search for lower states, in our DFT code (168 atoms): 130 s on one H200.", "single points in HSE06, with the search for lower states, in our DFT code (168 atoms): 34 s on one H200."]}